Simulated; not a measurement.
{"formula": "C15H13F", "space_group": "Cc", "property": "effective masses", "method": {"name": "r²SCAN+rVV10 without spin–orbit coupling or phonons, as the bare bands' conductivity masses, averaged over each edge's carriers at 300 K", "program": "The DFT code and BoltzTraP2 26.3.1"}, "notes": ["A carrier's mass is the harmonic mean over directions.", "The distance to the next band is the least at one k-point, among the states within 0.1 eV of the edge.", "A density-of-states mass gives the effective density of states at 300 K, and can lie under the conductivity mass where a band isn't parabolic.", "Coordinates of k are in the reciprocal axes of the conventional cell.", "The remaining notes are on the crystal's structure and ground state.", "In a crystal of molecules, the gap in r²SCAN+rVV10 was typically 35 to 45% narrower than by G₀W₀ in our tests."], "caution": "Some of these results are doubtful; see the notes after them.", "structure": {"cell": {"a": 7.68, "b": 17.236, "c": 8.01, "beta": 92.86}, "sites": [["C", "4a", 0, 0.0322, 0], ["C", "4a", 0.0069, 0.2703, 0.5576], ["C", "4a", 0.0523, 0.0901, 0.1128], ["C", "4a", 0.1819, 0.2661, 0.5575], ["C", "4a", 0.2371, 0.1378, 0.7001], ["C", "4a", 0.2416, 0.3942, 0.4235], ["C", "4a", 0.2718, 0.1904, 0.5732], ["C", "4a", 0.291, 0.3361, 0.5386], ["C", "4a", 0.3241, 0.0671, 0.7116], ["C", "4a", 0.3456, 0.4591, 0.4036], ["C", "4a", 0.3718, 0.291, 0.0524], ["C", "4a", 0.3987, 0.1708, 0.4608], ["C", "4a", 0.4499, 0.3443, 0.6307], ["C", "4a", 0.4456, 0.0472, 0.596], ["C", "4a", 0.4832, 0.0997, 0.4706], ["H", "4a", 0.0118, 0.5084, 0.1038], ["H", "4a", 0.0791, 0.4145, 0.8805], ["H", "4a", 0.0804, 0.0188, 0.4859], ["H", "4a", 0.1743, 0.0848, 0.1859], ["H", "4a", 0.1223, 0.3877, 0.3472], ["H", "4a", 0.1433, 0.1525, 0.792], ["H", "4a", 0.2793, 0.2795, 0.9469], ["H", "4a", 0.2969, 0.2904, 0.1651], ["H", "4a", 0.2977, 0.028, 0.813], ["H", "4a", 0.3077, 0.5024, 0.3105], ["H", "4a", 0.4306, 0.212, 0.3648], ["H", "4a", 0.4273, 0.3485, 0.0385], ["H", "4a", 0.4933, 0.2989, 0.717], ["F", "4a", 0.4316, 0.1583, 0.058]], "relaxed_in": "r²SCAN+rVV10", "starting_structure": "a measured one from the Crystallography Open Database"}, "values": {"electron_mass_mₑ": 2.8, "electron_masses_by_direction_mₑ": {"along b": 2.1, "normal to the bc plane": 2.2, "along c": 5.9}, "electron_density_of_states_mass_mₑ": 2.7, "effective_density_of_conduction_states_at_300_K_per_cm3": 1.1e+20, "conduction_bottom_at": "Γ", "distance_to_the_next_conduction_band_eV": 0.02, "hole_mass_mₑ": 18, "hole_masses_by_direction_mₑ": {"along b": 13, "at 3° from [10−1]": 14, "along [101]": 48}, "hole_density_of_states_mass_mₑ": 15, "effective_density_of_valence_states_at_300_K_per_cm3": 1.5e+21, "valence_top_at": "near k = (0.33, 1, −0.42)", "distance_to_the_next_valence_band_eV": 0.0}, "ground_state": {"method": "r²SCAN+rVV10", "program": "dft", "energy_above_hull_meV_per_atom": 170, "magnetic_order": "none"}, "notes_on_the_results": {"notes": ["The remaining notes are on the crystal's structure and ground state.", "Its volume ends 6% smaller than in the measured structure from which it began. The calculation leaves out thermal and zero-point expansion."], "on_the_method": {"known_error": "We have no test on crystals of molecules or on bands as narrow as its holes', whose masses depend strongly on the functional, and whose real carriers often hop as small polarons."}}, "run_times": {"this_property": ["r²SCAN+rVV10 single point with band energies, 6 runs (58 atoms, 3×3×3 k-mesh): from 11 s (bands at 1 k-point) to 78 s (bands at 320 k-points) on 16 vCPUs (AMD EPYC), summing to 4.5 min.", "BoltzTraP2, band interpolation and Boltzmann transport (58 atoms, 5 bands, 285 irreducible k-points): 4 s on 4 vCPUs (AMD EPYC).", "Together these used 72 vCPU-minutes."]}}